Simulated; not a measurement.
{"material": "amorphous Hf₃₁Al₂₉Ti₂₆Ta₁₄ oxide", "family": "amorphous high-κ oxides", "design": {"base": "Al", "second": "Ta", "second_percent": 14, "third": "Ti", "third_percent": 26, "fourth": "Hf", "fourth_percent": 31, "nitrogen": 0}, "nominal_atomic_percent": {"Al": 9.91, "Hf": 10.6, "O": 65.81, "Ta": 4.79, "Ti": 8.89}, "method": "One cell of this glass, which learned potentials quenched from the melt and DFT then relaxed. One cell's values scatter about the glass's. Springs kept the hot anions from pairing. So fast a quench leaves more disorder than a real glass has, and the composition may really crystallise or unmix. VASP then calculated the cells in r²SCAN+rVV10 at one k-point, without spin. A cell counts as relaxed if no force is over 0.15 eV/Å. A learned potential proposes how the ions follow a strain or a field, and directions in which it slides are pinned. That can leave one cell's modulus a fifth too high. The moduli are Voigt's averages, an upper bound. Neighbours are counted within 1.32 times the cation's usual distance to its three nearest anions, and their means are over the cations. The mean bond length averages each kind of bond's median. The formation energy is from the elements' crystals and molecules, whose runs had their own cutoff and k-meshes, with no correction. The electrons' responses are plain r²SCAN's. The spectrum is of independent electrons on a finer mesh, with the empty bands raised by HSE06's shift. Tauc's line is fitted where α is 30,000 to 200,000 per cm, and no gap is given where it ends well below the cells' lowest transitions. The index is at 633 nm, from ε∞ in a finite field, with that spectrum's dispersion.", "check_against_measurements": {"summary": "Against measurements on dense films and bulk glasses of oxides and oxynitrides, this method's mean error, and its root-mean-square error in a change, were: density 1% low and 5% (45 cases); Young's modulus 18% low and 21% (29 cases); index 1% high and 3% (34 cases); dielectric constant κ 3% low and 37% (76 cases); Tauc gap 13% low and 23% (31 cases, and 1 with no value). Over amorphous materials of all sorts, they were 1% high and 2% for 50 bond lengths, and 1% high and 13% for 53 coordination numbers. No formation energy or thermal conductivity was compared.", "properties": {"density": {"bar": "met", "least_change_taken_as_resolved": "12%"}, "Young's modulus": {"bar": "missed, with an error in a change of 21% (23% among films), against a bar of 11% and 64% for predicting no change", "least_change_taken_as_resolved": "26%"}, "refractive index": {"bar": "missed, with an error in a change of 4.1% among films, against a bar of 3.5% and 19% for predicting no change", "least_change_taken_as_resolved": "7%"}, "dielectric constant κ": {"bar": "missed, with an error in a change of 37% (45% among films), against a bar of 15% and 90% for predicting no change", "least_change_taken_as_resolved": "57%"}, "Tauc gap": {"bar": "missed, with an error in a change of 23%, against a bar of 9% and 39% for predicting no change", "least_change_taken_as_resolved": "26%"}, "mean bond length": {"bar": "missed, with an error in a change of 2.7% among films, against a bar of 2% and 22% for predicting no change", "least_change_taken_as_resolved": "4%"}, "mean coordination number": {"bar": "missed, with an error in a change of 13% (15% among films), against a bar of 10% and 69% for predicting no change", "least_change_taken_as_resolved": "17%"}}}, "atoms_in_the_cell": {"Al": 11, "Hf": 10, "O": 67, "Ta": 5, "Ti": 9}, "density_g_per_cm3": 6.44, "youngs_modulus_gpa": 151.417, "mean_coordination": 5.8, "mean_bond_length_angstrom": 1.968, "formation_energy_ev_per_atom": -3.355, "static_dielectric_constant": 18.304, "refractive_index": 2.108, "tauc_gap_ev": 4.205, "bulk_modulus_gpa": 130.485, "shear_modulus_gpa": 57.943, "electronic_dielectric_constant": 4.276, "hse06_gap_between_levels_at_gamma_ev": 3.747, "failures": [], "structure_from_the_learned_potential": {"cubic_cell_side_angstrom": 10.534, "positions_angstrom": {"Al": [[6.993, 10.037, 3.373], [5.177, 0.987, 0.717], [7.316, 5.069, 0.72], [3.069, 0.436, 6.071], [1.837, 2.35, 10.417], [6.336, 0.656, 6.472], [5.714, 3.517, 2.773], [7.017, 5.98, 3.95], [1.824, 7.751, 3.645], [5.813, 4.042, 6.05], [3.911, 10.291, 3.645]], "Hf": [[8.034, 1.706, 0.963], [2.308, 6.031, 10.462], [2.578, 5.859, 6.612], [7.954, 2.588, 4.705], [3.279, 3.182, 4.642], [9.312, 7.604, 9.751], [3.44, 9.043, 1.093], [7.126, 3.246, 8.765], [9.325, 8.001, 2.905], [4.881, 8.007, 5.32]], "O": [[5.143, 9.82, 10.5], [7.445, 2.741, 2.781], [6.438, 5.115, 2.294], [0.887, 1.621, 1.111], [9.676, 9.325, 6.706], [0.327, 8.84, 4.014], [5.527, 3.16, 4.489], [1.094, 4.656, 7.447], [8.383, 7.342, 7.832], [2.676, 2.265, 6.57], [8.898, 2.277, 8.403], [2.353, 3.99, 0.219], [8.412, 9.252, 4.45], [6.124, 4.694, 9.932], [3.826, 1.237, 4.569], [1.633, 4.696, 4.932], [9.622, 1.354, 4.312], [6.66, 0.453, 1.794], [1.807, 9.9, 0.122], [9.496, 0.54, 2.039], [7.507, 8.631, 2.179], [3.069, 7.912, 9.835], [0.526, 6.549, 3.244], [8.936, 4.59, 8.047], [5.436, 9.363, 3.765], [4.487, 6.974, 7.049], [2.609, 6.909, 1.851], [3.994, 0.331, 1.907], [10.472, 9.358, 9.086], [5.032, 7.742, 1.531], [8.648, 6.188, 3.355], [10.076, 8.552, 1.097], [7.953, 9.136, 9.945], [6.434, 5.063, 7.458], [6.168, 9.301, 6.345], [4.275, 5.435, 0.664], [6.778, 2.556, 6.691], [7.19, 7.122, 5.545], [5.112, 2.795, 1.259], [10.327, 1.18, 6.868], [8.202, 3.617, 0.243], [3.428, 5.457, 8.778], [9.713, 3.515, 5.691], [7.364, 4.657, 5.151], [9.347, 0.771, 10.127], [6.579, 1.669, 10.012], [4.824, 3.159, 8.54], [2.874, 7.002, 4.863], [2.703, 9.126, 2.978], [1.754, 7.613, 7.447], [4.705, 0.844, 7.162], [9.967, 3.734, 3.009], [2.536, 10.418, 7.881], [8.014, 6.64, 0.4], [5.902, 7.383, 9.497], [3.602, 9.45, 5.417], [1.163, 2.349, 8.819], [3.933, 4.368, 3.043], [1.497, 0.188, 5.278], [1.719, 2.396, 3.565], [7.711, 0.078, 7.496], [3.521, 1.771, 10.115], [9.77, 6.142, 5.773], [0.538, 6.657, 9.878], [4.075, 4.51, 6.078], [6.997, 0.808, 4.784], [5.338, 6.554, 3.937]], "Ta": [[1.828, 8.93, 8.73], [10.447, 3.197, 7.514], [10.301, 10.323, 5.214], [10.438, 5.092, 4.318], [6.499, 8.534, 0.417]], "Ti": [[4.339, 3.741, 10.365], [4.28, 6.089, 2.391], [0.207, 2.079, 2.843], [5.18, 6.116, 8.52], [10.532, 10.359, 0.606], [8.299, 5.776, 6.8], [3.56, 1.862, 8.127], [9.32, 0.362, 8.197], [7.87, 8.661, 6.356]]}}, "structure_relaxed_by_dft": {"cubic_cell_side_angstrom": 10.5, "positions_angstrom": {"Al": [[6.978, 9.971, 3.376], [5.089, 1.001, 0.655], [7.34, 5.022, 0.733], [3.016, 0.458, 6.032], [1.844, 2.326, 10.417], [6.275, 0.647, 6.459], [5.685, 3.504, 2.758], [7.011, 5.961, 3.951], [1.826, 7.717, 3.641], [5.801, 4.034, 6.055], [3.882, 10.262, 3.64]], "Hf": [[7.984, 1.661, 0.944], [2.314, 6.018, 10.414], [2.581, 5.833, 6.622], [7.896, 2.568, 4.674], [3.27, 3.202, 4.621], [9.273, 7.565, 9.717], [3.397, 9.023, 1.083], [7.131, 3.239, 8.725], [9.322, 7.95, 2.897], [4.848, 7.979, 5.306]], "O": [[5.035, 9.826, 10.387], [7.371, 2.636, 2.742], [6.455, 5.076, 2.296], [0.842, 1.628, 1.119], [9.643, 9.269, 6.707], [0.325, 8.77, 4.041], [5.541, 3.164, 4.482], [1.103, 4.657, 7.483], [8.329, 7.324, 7.82], [2.573, 2.283, 6.526], [8.909, 2.269, 8.354], [2.366, 3.974, 0.213], [8.39, 9.221, 4.447], [6.131, 4.664, 9.917], [3.804, 1.267, 4.536], [1.632, 4.702, 4.956], [9.55, 1.328, 4.308], [6.621, 0.285, 1.671], [1.8, 9.9, 0.105], [9.427, 0.5, 2.032], [7.492, 8.556, 2.211], [3.078, 7.893, 9.791], [0.55, 6.505, 3.217], [8.928, 4.581, 8.039], [5.408, 9.323, 3.752], [4.51, 6.96, 7.047], [2.615, 6.905, 1.831], [3.976, 0.332, 1.907], [10.423, 9.339, 9.071], [5.027, 7.751, 1.517], [8.648, 6.143, 3.374], [10.066, 8.516, 1.096], [7.947, 9.108, 9.942], [6.423, 5.041, 7.462], [6.117, 9.272, 6.359], [4.277, 5.455, 0.628], [6.754, 2.539, 6.684], [7.169, 7.103, 5.528], [5.109, 2.778, 1.246], [10.337, 1.14, 6.851], [8.207, 3.557, 0.238], [3.425, 5.469, 8.738], [9.705, 3.481, 5.682], [7.364, 4.64, 5.159], [9.308, 0.776, 10.088], [6.542, 1.661, 9.941], [4.741, 3.165, 8.513], [2.9, 6.977, 4.843], [2.665, 9.108, 2.966], [1.766, 7.601, 7.375], [4.631, 0.906, 7.1], [9.848, 3.69, 3.035], [2.485, 10.387, 7.829], [8.128, 6.533, 0.434], [5.936, 7.408, 9.53], [3.573, 9.44, 5.399], [1.246, 2.3, 8.791], [3.941, 4.366, 3.011], [1.487, 0.239, 5.152], [1.696, 2.473, 3.525], [7.684, 0.085, 7.455], [3.526, 1.75, 10.106], [9.756, 6.119, 5.772], [0.596, 6.737, 9.787], [4.075, 4.494, 6.072], [6.94, 0.789, 4.762], [5.341, 6.537, 3.911]], "Ta": [[1.805, 8.883, 8.693], [10.457, 3.166, 7.472], [10.262, 10.28, 5.209], [10.392, 5.071, 4.306], [6.457, 8.662, 0.474]], "Ti": [[4.345, 3.734, 10.322], [4.288, 6.103, 2.366], [0.185, 2.061, 2.852], [5.191, 6.151, 8.546], [10.489, 10.305, 0.597], [8.276, 5.751, 6.793], [3.458, 1.873, 8.101], [9.294, 0.347, 8.176], [7.831, 8.64, 6.359]]}}, "run_times": ["melt and quench on the learned potential PET-MAD-S 1.6 (with VASP's single points, to correct its pressure), 6 runs (97 to 102 atoms): 4,539 to 9,510 s each on 4 vCPUs (AMD EPYC).", "r²SCAN+rVV10 relaxation in VASP, 6 runs (97 to 102 atoms): 413 to 7,412 s each on 16 vCPUs (AMD EPYC, Intel Xeon).", "r²SCAN response to a field in VASP, 4 runs (97 to 102 atoms): 606 to 1,368 s each on 16 vCPUs (AMD EPYC, Intel Xeon).", "r²SCAN+rVV10 force constants in VASP, 4 runs (97 to 102 atoms): 380 to 541 s each on 16 vCPUs (AMD EPYC).", "r²SCAN+rVV10 elastic constants in VASP, 6 runs (97 to 102 atoms): 686 to 1,830 s each on 16 vCPUs (AMD EPYC, Intel Xeon).", "HSE06 levels in VASP, 4 runs (97 to 102 atoms): 110 to 207 s each on 16 vCPUs (AMD EPYC, Intel Xeon).", "r²SCAN optical spectrum in VASP, 4 runs (97 to 102 atoms): 410 to 881 s each on 16 vCPUs (AMD EPYC)."]}